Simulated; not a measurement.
{"formula": "RbNbBr6", "space_group": "F-43m", "property": "effective masses", "method": {"name": "r²SCAN+rVV10 without spin–orbit coupling or phonons, as the bare bands' conductivity masses, averaged over each edge's carriers at 300 K", "program": "The DFT code and BoltzTraP2 26.3.1", "known_error": "In our tests against HSE06 with spin–orbit coupling, r²SCAN's mean masses were 8% off for the electrons of 12 semiconductors and 13% off for the holes of nine, which were mostly too light."}, "notes": ["The distance to the next band is the least at one k-point, among the states within 0.1 eV of the edge.", "Spin–orbit coupling splits a degenerate valence top, and in our tests on nine cubic crystals made the holes' density-of-states mass 1.8 times lighter.", "The remaining notes are on the crystal's structure and ground state.", "The gap of a halide in r²SCAN+rVV10 is typically 25 to 35% too narrow, by our tests."], "caution": "Some of these results are doubtful; see the notes after them.", "structure": {"cell": {"a": 10.413}, "sites": [["Rb", "4a", 0, 0, 0], ["Nb", "4c", 0.25, 0.25, 0.25], ["Br", "24g", 0.0073, 0.25, 0.25]], "relaxed_in": "r²SCAN+rVV10", "starting_structure": "a calculated one, made by putting other elements into a structure from the Materials Project or the Crystallography Open Database and relaxing it with the learned potential PET-OMat"}, "values": {"electron_mass_mₑ": 1.5, "electron_density_of_states_mass_mₑ": 5.5, "effective_density_of_conduction_states_at_300_K_per_cm3": 3.3e+20, "conduction_bottom_at": "X", "distance_to_the_next_conduction_band_eV": 0.0, "hole_mass_mₑ": 1.6, "hole_density_of_states_mass_mₑ": 6.7, "effective_density_of_valence_states_at_300_K_per_cm3": 4.3e+20, "valence_top_at": "Γ", "distance_to_the_next_valence_band_eV": 0.0}, "ground_state": {"method": "r²SCAN+rVV10", "program": "dft", "energy_above_hull_meV_per_atom": 30, "magnetic_order": "none"}, "notes_on_the_results": {"notes": ["Three bands meet at the valence top, to within 5 meV.", "With spin–orbit coupling the conduction bottom is at Γ, so the electrons' masses may differ from these.", "The remaining notes are on the crystal's structure and ground state.", "The crystal lies 30 meV per atom above another structure of this formula, one built by analogy with a form of RbNbCl₆, in space group C2/c."]}, "run_times": {"this_property": ["r²SCAN+rVV10 single point with band energies, 2 runs (8 atoms, 3×3×3 k-mesh): 5 s (bands at 2 k-points) and 8 s (bands at 16 k-points) on 4 vCPUs (AMD EPYC).", "r²SCAN+rVV10 single point with band energies, 4 runs (8 atoms, 3×3×3 k-mesh): from 9 s (bands at 80 k-points) to 51 s (bands at 320 k-points) on 16 vCPUs, summing to 90 s.", "BoltzTraP2, band interpolation and Boltzmann transport (8 atoms, 9 bands, 250 irreducible k-points): 6 s on 4 vCPUs (Intel Xeon).", "Together these used 25 vCPU-minutes."]}}